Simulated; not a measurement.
{"formula": "LaSnF7", "space_group": "P2_1", "property": "orbital make-up of the electronic states", "method": {"name": "r²SCAN, with Löwdin's projections of the states", "program": "our DFT code", "known_error": "In our tests on 61 crystals, our DFT code and VASP agreed within 0.05 eV on a centre and 1 point on a share nine times in ten, but another choice of orbitals often changes a share by 10 to 60% of itself, and typically moves a centre by 0.1 eV, or by 0.3 for an early metal's d and 0.7 for a metal's p."}, "notes": ["Our DFT code projects the states on free atoms' orbitals, made orthogonal by Löwdin's method, and our own script averages over energy, so counts and shares are approximate.", "A shell's centre is the mean energy of the middle 80% of its filled states, over all its element's atoms, and its marks are the means around their 10% and 90% points. Its count includes its share of the bonds, so a formally empty shell has one too.", "What a shell has below the lowest energy that is counted, as in the 2s bands of N, O and F, is left out, so its count can be short.", "Energies are from the valence-band top, and states are counted down to −12 eV, or −17 for Sn 5s. A shell may have gaps between its marks, so its centre is a mean and needn't be a level. Weight in a distant band can pull a mark far out, and the centre too.", "The shares of the highest filled and the lowest empty state are means over any states that are degenerate with them. Those within 0.3 eV can differ, since a flatter band nearby can outweigh that state.", "The rest of the states lies in shells that aren't named, such as most elements' outer s, or in no orbital, as between the atoms. At the lowest empty state it is so large that the named shells are a poor description. Most metals' empty p shells aren't projected on, so their neighbours' counts and shares take in part of that weight.", "The d shell of La is wide enough to take in part of the neighbours' states, so its weight in the filled states can be too high.", "The f shell of La is empty in the free atom, so its count is mixed in from other states, and its weight in the filled states depends much on the projection.", "r²SCAN puts the empty f levels of La too low, so their share of the lowest empty states can be too high.", "These states are calculated without spin–orbit coupling, which would split Sn 5p.", "The remaining notes are on the crystal's structure and ground state.", "The gap of a halide in r²SCAN is typically 25 to 35% too narrow, by our tests."], "caution": "The crystal's structure or ground state is in some doubt; see the notes after the results.", "values": {"filled_shells": {"La 5d": {"electrons_per_atom": 0.8, "centre_eV": -1.99, "lower_mark_eV": -3.5, "upper_mark_eV": -0.8}, "La 4f": {"electrons_per_atom": 0.2, "centre_eV": -1.24, "lower_mark_eV": -2.9, "upper_mark_eV": -0.3}, "Sn 5s": {"electrons_per_atom": 0.5, "centre_eV": -5.42, "lower_mark_eV": -5.5, "upper_mark_eV": -5.3}, "Sn 5p": {"electrons_per_atom": 0.6, "centre_eV": -3.14, "lower_mark_eV": -3.4, "upper_mark_eV": -1.8}, "F 2p": {"electrons_per_atom": 5.6, "centre_eV": -1.37, "lower_mark_eV": -3.3, "upper_mark_eV": -0.4}}, "shares_within_0.3_eV_of_the_valence_band_top_percent": {"F 2p": 98, "La 5d": 1, "La 4f": 1, "the rest": 1}, "shares_within_0.3_eV_of_the_conduction_band_bottom_percent": {"Sn 5s": 43, "F 2p": 18, "La 4f": 5, "La 5d": 4, "the rest": 31}, "shares_of_the_highest_filled_state_percent": {"F 2p": 99, "the rest": 1}, "shares_of_the_lowest_empty_state_percent": {"Sn 5s": 40, "F 2p": 16, "La 5d": 1, "La 4f": 1, "the rest": 41}}, "structure": {"cell": {"a": 6.29, "b": 5.808, "c": 8.459, "beta": 102.05}, "sites": [["La", "2a", 0.1621, 0, 0.1884], ["Sn", "2a", 0.3073, 0.0106, 0.7228], ["F", "2a", 0.0609, 0.7977, 0.7123], ["F", "2a", 0.0643, 0.6709, 0.0305], ["F", "2a", 0.1113, 0.2795, 0.7077], ["F", "2a", 0.2613, 0.001, 0.4861], ["F", "2a", 0.3588, 0.021, 0.9607], ["F", "2a", 0.4524, 0.729, 0.2739], ["F", "2a", 0.4781, 0.258, 0.2609]], "relaxed_in": "r²SCAN", "starting_structure": "a guess, made by putting other elements into another crystal's structure, and relaxing or resizing it with learned potentials"}, "ground_state": {"method": "r²SCAN", "program": "our DFT code", "energy_above_hull_meV_per_atom": 6, "magnetic_order": "none"}, "notes_on_the_results": {"notes": ["The remaining notes are on the crystal's structure and ground state.", "The crystal lies 6 meV per atom above another structure of this formula, one from the Materials Project in space group P2_1/c."]}, "run_times": {"this_property": ["Our DFT code, r²SCAN single point with density of states (18 atoms, 60 k-points, 630-point k-mesh for the density of states): 70 s on 16 vCPUs (AMD EPYC)."]}}